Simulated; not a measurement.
{"formula": "V4CoAuC2", "space_group": "P-6m2", "property": "Mössbauer parameters", "of": {"nucleus": "197Au"}, "method": {"name": "r²SCAN", "program": "dft", "known_error": "Those of linear gold(I) were 11 to 38% too small, and those of square-planar gold(III) up to 1.9 mm/s off, most of all where the measured one is near zero. These runs use the DFT code's usual PAW data, as the ground state did."}, "notes": ["The hyperfine field rests on the calculated magnetic order, leaves out its orbital and dipolar parts, which can be as large, and isn't given as a value. It has hardly been tested at this nucleus, and may be several times off.", "Spin–orbit coupling is left out, which can move the gradients at and beside Au. In our tests it moved some heavy elements' by next to nothing, and Bi's in Bi₂Se₃ by over half.", "The gradients are those of the magnetic state, whose order, uneven filling of the orbitals or slight distortion can give a site a gradient or an asymmetry that the structure's symmetry forbids.", "The line was fitted to shifts from −1.47 to +2.45 mm/s, so one outside that range may be further off.", "The remaining notes are on the crystal's structure and ground state.", "r²SCAN puts the magnetic metals Cr, Fe and Co too low in energy beside many of their compounds, so one that has been made can seem unstable, most of all where that element is among its competing phases.", "r²SCAN can give a metal moments that are too large, or that the real one lacks, and can choose the wrong order."], "structure": {"cell": {"a": 2.887, "c": 12.934}, "sites": [["V", "2g", 0, 0, 0.325], ["V", "2h", "1/3", "2/3", 0.1533], ["Co", "1a", 0, 0, 0], ["Au", "1d", "1/3", "2/3", 0.5], ["C", "2i", "2/3", "1/3", 0.2402]], "relaxed_in": "r²SCAN", "starting_structure": "a calculated one from the Open Quantum Materials Database"}, "values": {"sites": {"Au": {"isomer_shift_mm_per_s": null, "quadrupole_splitting_mm_per_s": -1.83, "Vzz_1e21_V_per_m2": -17.2, "asymmetry": 0.03, "Vzz_axis": "along c", "contact_hyperfine_field_T": null}}}, "ground_state": {"method": "r²SCAN", "program": "dft", "energy_above_hull_meV_per_atom": 90, "magnetic_order": "antiferromagnetic"}, "notes_on_the_results": {"notes": ["The parameters are for atoms at rest. Velocities are for the γ ray of 77.3 keV. The splitting has the sign of eQVzz, for the ground level's tabulated quadrupole moment Q of +547 mb (Stone, IAEA, INDC(NDS)-0833, 2021).", "At Au the isomer shift comes out as +2.57 mm/s.", "At Au the calculation gives a contact hyperfine field of size 3.6 T.", "By Löwdin's projections in the DFT code, Au's d orbitals hold 9.60 electrons, and dxy + dx²−y² − (dxz + dyz)/2 − dz² is +0.07, with z along the axis of Vzz. These counts move charge from anions to cations, so they compare only between sites with like neighbours, and to about 0.03 electron. A positive imbalance makes Vzz more positive, but uneven p orbitals, which aren't counted, often outweigh it.", "The isomer shift is against a source in Pt, from the density at the nucleus by a straight line that is fitted to the measured shifts of 12 sites. It misses those by nearly a fifth of their range, so the shift isn't given as a value."]}, "run_times": {"this_property": ["r²SCAN single point with electric field gradients (16 atoms, 1,008 k-points, spin-polarised): 2.7 min on 16 vCPUs (Intel Xeon).", "r²SCAN single point with electric field gradients on a coarser k-mesh as a check (16 atoms, 468 k-points, spin-polarised): 3.5 min on 4 vCPUs (Intel Xeon).", "r²SCAN single point (16 atoms, 600 k-points, spin-polarised): 2.3 min on 16 vCPUs (Intel Xeon).", "Together these used 93 vCPU-minutes."]}}